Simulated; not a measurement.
{"material": "amorphous WO₃", "defect": "interstitial F", "method": "These results are calculated by density functional theory, in the hybrid HSE06 unless a key names another functional. The film is modelled by 6 periodic cells, with no surface, which were chosen from 7 for a low energy and a wide gap. First the learned potential PET-MAD-S 1.6 quenched them from the melt at about 70 K/ps, with springs to keep hot anions from pairing. r²SCAN then aged each by keeping whichever of over 100 local disturbances lowered it, and r²SCAN+rVV10 relaxed it to zero stress. Plain r²SCAN then relaxed its atoms once more. Each site is a random hollow of a cell. The film only relaxes about the defect, and isn't melted or annealed with it, so an impurity that was there during growth may be bonded otherwise. The search can move the defect by a bond or more, and to another place at each charge. Our plane-wave PAW DFT code relaxed each charge at fixed volume and spin, first in r²SCAN (500 eV) from distorted starts and from the neighbouring charges' structures, and then in HSE06 (450 eV) from the best of those, at Γ. Spin–orbit coupling and zero-point motion are left out. Charged cells have Kumagai and Oba's correction, and vertical levels that of Gake et al., both in our own code, with the film's dielectric constants from perturbation theory in r²SCAN, at Γ in one to three of its cells.", "known_error": "In our tests, mostly on vacancies, H and main-group guests in oxides and nitrides, a site's thermodynamic level in HSE06 moved by 0.05 eV in VASP at the same structures (root mean square), by 0.2 in a cell four times as large, and by 0.2 with 60% more starts, which moved a mean of six sites by 0.1. Most hardly moved, and a few by 1 eV or more. Those starts moved HSE06's vertical levels by 0.4 eV, and formation energies in both HSE06 and r²SCAN by 0.2, apart from two sites in Si₃N₄. Where we compared them, HSE06's gaps of such cells lay from about 1.5 eV under measured ones (SiO₂ and AlN) to about 1 over (Nb₂O₅), so whether a level near an edge is in a real film's gap isn't settled.", "check_against_measurements": "In HSE06, eleven vertical levels in amorphous oxides were 0.9 eV from measured absorption, photoemission and detrapping energies (root mean square), which misses our bar of 0.6, though an absorption also has the attraction that these leave out. The error in a change was 1.2 eV, against 2.1 for predicting none. HSE06's thermodynamic levels in two silicate glasses failed against redox potentials in melts: under 80% of pairs were in order, and changes were worse than predicting none. A melt compensates each charge and these cells don't, and the errors follow the defect's charge, by about 1 eV for each unit.", "definitions": "A level is the Fermi level at which two relaxed charges are equal in energy, whatever barrier lies between them. A vertical level keeps the atoms of its first charge, and has no attraction between electron and hole. Each method's edges are its own highest filled and lowest empty levels of the same cell with nothing added. They can be tail states, and they and the film's own traps can lie on the miscoordinated atoms that a fast quench leaves. U is the level at which a charge gains an electron less that at which it loses one. It is given only at sites where every carrier is on or beside the defect, so its mean needn't be the difference of the mean levels. A carrier counts as spread if under about half of it lies in a sphere of 15 atoms' volume. So small a cell can't hold a shallow, hydrogen-like state. A state with no unpaired electron is spin-restricted. Each method has its own state of each charge, which is the lowest that it found, except that one with a spread carrier has to be 0.7 eV lower to count, and one with a carrier trapped elsewhere 0.5 eV. Charges that weren't tried can be lower, as the film itself can trap further carriers. A bond is any contact within 0.45 Å of the covalent radii's sum that no third atom bridges at over 80°. Formation energies have the Fermi level at the method's own valence edge, and exchange atoms with F₂ molecules. They leave out what the glass itself gained, where undoing the defect shows a gain. An atom's spin or share is that in its Voronoi cell.", "charges_tried": ["0", "−1"], "site": "3 of 6", "place_angstrom": [9.04, 4.84, 11.35], "the_host_cells_atoms_by_number_of_bonds_in_r2scan": {"O": {"1": 17, "2": 60, "3": 4}, "W": {"5": 13, "6": 14}}, "structure_before_relaxing_made_from_the_r2scan_host": {"lattice_angstrom": [[13.076, 2.743, 0.456], [2.852, 10.944, 2.184], [0.395, 2.059, 14.539]], "positions_angstrom": {"O1": [8.55, 12.13, 15.22], "O2": [10.51, 5.98, 4.17], "O3": [5.85, 3.83, 6.12], "O4": [2.91, 10.72, 3.11], "O5": [12.76, 9.62, 3.88], "O6": [4.72, 9.64, 12.73], "O7": [7.08, 9.39, 11.33], "O8": [12.87, 6.83, 3.3], "O9": [10.05, 4.89, 6.62], "O10": [13.39, 7.77, 11.85], "O11": [3.62, 7.99, 7.64], "O12": [4.78, 4.95, 12.53], "O13": [14.14, 7.93, 5.31], "O14": [7.73, 2.81, 4.44], "O15": [4.32, 8.75, 2.22], "O16": [5.36, 11.27, 7.78], "O17": [4.28, 4.92, 7.91], "O18": [10.1, 7.51, 7.58], "O19": [7.68, 4.61, 8.01], "O20": [5.98, 8.4, 14.82], "O21": [10.49, 11.22, 4.57], "O22": [10.87, 10.92, 14.27], "O23": [13.02, 7.49, 15.55], "O24": [7.53, 10.27, 8.55], "O25": [6.2, 11.68, 1.29], "O26": [10.71, 8.49, 5.16], "O27": [15.04, 8.64, 7.47], "O28": [14.76, 5.8, 6.96], "O29": [2.77, 11.97, 0.78], "O30": [8.43, 6.86, 5.55], "O31": [8.42, 12.11, 6.99], "O32": [10.35, 10.4, 7.93], "O33": [9.4, 5.57, 13.91], "O34": [11.16, 7.65, 13.64], "O35": [6.84, 6.98, 10.2], "O36": [11.23, 9.99, 1.83], "O37": [4.05, 6.64, 10.38], "O38": [4.61, 10.13, 0.04], "O39": [5.66, 3.57, 2.86], "O40": [11.34, 9.56, 16.38], "O41": [10.44, 7.19, 16.1], "O42": [0.83, 9.67, 4.92], "O43": [7.0, 10.67, 13.68], "O44": [9.21, 9.17, 3.04], "O45": [5.45, 9.0, 9.21], "O46": [8.83, 9.38, 15.59], "O47": [13.3, 12.42, 14.07], "O48": [3.81, 6.3, 5.14], "O49": [15.44, 7.12, 3.03], "O50": [1.76, 12.27, 4.91], "O51": [2.87, 2.23, 1.25], "O52": [5.73, 6.54, 6.66], "O53": [5.84, 4.56, 9.98], "O54": [6.24, 2.3, 8.39], "O55": [7.56, 7.81, 7.87], "O56": [4.88, 6.03, 2.67], "O57": [3.48, 8.89, 4.68], "O58": [11.6, 9.11, 10.33], "O59": [13.94, 6.94, 9.09], "O60": [14.42, 9.64, 10.0], "O61": [1.92, 9.33, 0.82], "O62": [5.92, 7.24, 12.45], "O63": [7.08, 13.35, 13.02], "O64": [12.45, 8.51, 8.16], "O65": [5.74, 9.25, 6.57], "O66": [8.31, 8.07, 13.43], "O67": [9.14, 8.62, 9.79], "O68": [13.09, 9.58, 13.94], "O69": [2.41, 6.97, 3.1], "O70": [7.97, 9.53, 5.87], "O71": [7.37, 4.7, 1.19], "O72": [2.16, 5.14, 13.46], "O73": [14.06, 10.79, 16.21], "O74": [3.77, 3.1, 4.56], "O75": [3.19, 10.45, 9.34], "O76": [5.96, 7.81, 4.36], "O77": [6.43, 11.79, 5.38], "O78": [2.98, 10.42, 6.64], "O79": [14.33, 4.87, 4.31], "O80": [12.19, 6.49, 6.43], "O81": [4.96, 5.92, 14.9], "W82": [13.32, 8.36, 10.1], "W83": [6.05, 2.9, 4.58], "W84": [6.25, 8.97, 13.02], "W85": [6.11, 3.97, 8.11], "W86": [6.86, 12.35, 14.35], "W87": [5.43, 5.96, 11.06], "W88": [10.3, 6.44, 6.01], "W89": [4.3, 7.65, 3.67], "W90": [3.29, 2.5, -0.5], "W91": [7.25, 8.71, 9.65], "W92": [13.79, 7.16, 7.08], "W93": [2.29, 10.52, 4.94], "W94": [5.59, 4.89, 1.45], "W95": [12.93, 7.74, 13.76], "W96": [9.77, 10.81, 15.77], "W97": [3.7, 6.34, 6.94], "W98": [1.13, 5.73, 3.07], "W99": [10.63, 8.91, 8.68], "W100": [15.82, 5.36, 3.66], "W101": [10.87, 9.71, 3.89], "W102": [6.96, 7.74, 6.19], "W103": [11.5, 5.9, 2.62], "W104": [9.32, 7.13, 14.56], "W105": [7.03, 10.77, 6.8], "W106": [12.69, 11.17, 15.01], "W107": [3.22, 10.26, 1.34], "W108": [4.17, 9.89, 8.09], "F109": [9.04, 4.84, 11.35]}}, "gap_in_hse06_ev": 3.6, "gap_in_r2scan_ev": 2.44, "levels": [{"charges": "0/−1", "above_valence_edge_in_hse06_ev": 0.62, "below_conduction_edge_in_hse06_ev": 2.97, "above_valence_edge_in_r2scan_ev": -0.21, "notes_on_hse06": ["Here the spin changes on the atoms beside the F, and hardly on the F itself."]}], "vertical_levels": [{"from_charge": "0", "to_charge": "−1", "above_valence_edge_in_hse06_ev": 2.48, "below_conduction_edge_in_hse06_ev": 1.12}], "states_in_hse06": [{"charge": "0", "unpaired_electrons": 1, "carriers": "on or beside the defect", "lowest_of_the_charges_tried_at_fermi_levels": "below 0.62 eV", "formation_energy_in_hse06_ev": -0.54, "formation_energy_in_r2scan_ev": -0.85, "bonds_of_the_added_F": "W at 1.91 Å", "atoms_with_most_spin": [{"atom": "O51", "spin": 0.81, "from_the_added_atom_angstrom": 2.5, "bonds": "W at 2.04, W at 2.06 Å"}, {"atom": "O72", "spin": 0.16, "from_the_added_atom_angstrom": 3.6, "bonds": "W at 1.76, W at 2.56 Å"}], "other_minima": [{"uncorrected_energy_over_this_in_hse06_ev": -0.48, "unpaired_electrons": 1, "carriers": "some trapped elsewhere in the film"}], "unpaired_electrons_tried_in_either_method": [1], "starts": {"HSE06": 2, "r²SCAN": 33}, "largest_force_ev_per_angstrom": 0.038, "relaxed_positions_of_atoms_that_moved_over_0.15_angstrom": {"O1": [8.54, 12.18, 15.01], "O3": [5.83, 3.71, 6.22], "O6": [4.8, 9.35, 12.72], "O9": [10.01, 5.08, 6.77], "O10": [13.55, 7.81, 11.91], "O12": [4.98, 4.89, 12.63], "O14": [7.8, 2.67, 4.69], "O18": [10.12, 7.76, 7.47], "O19": [7.69, 4.36, 8.1], "O20": [6.16, 8.37, 14.84], "O25": [6.08, 11.6, 1.12], "O26": [10.67, 8.5, 5.01], "O29": [2.98, 12.01, 0.84], "O32": [10.46, 10.54, 8.13], "O33": [9.53, 5.5, 13.79], "O34": [11.31, 7.57, 13.62], "O37": [4.13, 6.63, 10.56], "O38": [4.57, 9.98, -0.02], "O39": [5.96, 3.78, 3.05], "O40": [11.21, 9.57, 16.52], "O44": [9.16, 9.39, 2.96], "O46": [8.74, 9.53, 15.68], "O51": [2.65, 2.03, 1.32], "O54": [6.1, 2.18, 8.5], "O62": [6.22, 7.09, 12.5], "O63": [6.91, 13.29, 12.88], "O66": [8.51, 8.1, 13.46], "O71": [7.44, 4.56, 1.07], "O72": [2.48, 5.13, 13.79], "O79": [14.31, 4.97, 4.53], "O81": [4.92, 5.99, 15.16], "W84": [6.38, 8.87, 13.03], "W85": [6.09, 3.84, 8.21], "W90": [3.63, 2.3, -0.45], "F109": [5.42, 3.55, 15.12]}}, {"charge": "−1", "unpaired_electrons": 0, "lowest_of_the_charges_tried_at_fermi_levels": "above 0.62 eV", "formation_energy_in_hse06_ev": 0.08, "formation_energy_in_r2scan_ev": -1.06, "correction_included_in_hse06_ev": 0.03, "bonds_of_the_added_F": "W at 1.93 Å", "other_minima": [{"uncorrected_energy_over_this_in_hse06_ev": 0.27, "unpaired_electrons": 0}], "unpaired_electrons_tried_in_either_method": [0], "starts": {"HSE06": 2, "r²SCAN": 20}, "largest_force_ev_per_angstrom": 0.025, "relaxed_positions_of_atoms_that_moved_over_0.15_angstrom": {"O6": [4.79, 9.41, 12.77], "O14": [7.78, 2.69, 4.7], "O19": [7.65, 4.45, 8.12], "O20": [6.2, 8.42, 14.87], "O25": [5.92, 11.55, 1.21], "O32": [10.4, 10.45, 8.08], "O33": [9.56, 5.52, 13.74], "O34": [11.36, 7.58, 13.62], "O37": [4.07, 6.7, 10.57], "O38": [4.52, 9.94, -0.06], "O39": [5.99, 3.79, 3.03], "O44": [9.16, 9.32, 3.0], "O46": [8.76, 9.52, 15.68], "O54": [6.09, 2.25, 8.53], "O62": [6.16, 7.13, 12.52], "O63": [6.9, 13.34, 12.96], "O66": [8.53, 8.12, 13.43], "O71": [7.43, 4.54, 1.0], "O72": [2.27, 5.06, 13.57], "O74": [3.89, 3.13, 4.4], "O81": [4.89, 6.07, 15.14], "W90": [3.41, 2.3, -0.4], "W95": [13.09, 7.73, 13.79], "F109": [5.48, 3.63, 14.77]}}]}